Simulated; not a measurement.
{"formula": "Rb3Mn2S4", "space_group": "C2/c", "property": "plasma frequency and Fermi velocity", "method": {"name": "r²SCAN+rVV10", "program": "The DFT code and BoltzTraP2 26.3.1", "known_error": "In our tests on 28 metals, its plasma frequencies missed the measured ones by 13% in the median and were mostly too high, most of all in the magnets Fe and FeSn, at 1.7 and 2.6 times the measured."}, "notes": ["BoltzTraP2 interpolated the bands from 917 irreducible k-points. The sums over the Fermi surface are at 300 K, without spin–orbit coupling. The plasma frequency is Drude's, unscreened. All electrons are taken to have one mean free path λ, which isn't calculated. Correlations that make electrons heavier are left out.", "These are the figures of the magnetic order that is given, and can change much with that order.", "The remaining notes are on the crystal's structure and ground state.", "r²SCAN+rVV10 can give a metal moments that are too large, or that the real one lacks, and can choose the wrong order."], "caution": "Some of these results are doubtful; see the notes after them.", "structure": {"cell": {"a": 14.259, "b": 10.525, "c": 6.673, "beta": 93.55}, "sites": [["Rb", "4e", 0, 0.096, 0.25], ["Rb", "8f", 0.1156, 0.3646, 0.5288], ["Mn", "8f", 0.2138, 0.1244, 0.9403], ["S", "8f", 0.1284, 0.3093, 0.0164], ["S", "8f", 0.1757, 0.063, 0.6083]], "relaxed_in": "r²SCAN+rVV10", "starting_structure": "a calculated one from the Alexandria database"}, "values": {"plasma_frequency_eV": 1.01, "rms_fermi_velocity_1e5_m_per_s": 1.66, "resistivity_times_mean_free_path_1e-16_ohm_m2": 99.9, "lowest_plasma_frequency_eV": 0.36, "highest_plasma_frequency_eV": 1.67, "resistivity_times_mean_free_path_along_best_axis_1e-16_ohm_m2": 44.1, "resistivity_times_mean_free_path_along_worst_axis_1e-16_ohm_m2": 310}, "ground_state": {"method": "r²SCAN+rVV10", "program": "dft", "energy_above_hull_meV_per_atom": 32, "magnetic_order": "antiferromagnetic"}, "notes_on_the_results": {"notes": ["The plasma frequency is 1.67 eV along c, 0.41 normal to the bc plane and 0.36 along b, with a root mean square of 1.01. On their own k-mesh, these sums have 0.39 states per eV and atom at the Fermi level.", "The resistivity times λ is 44.1 × 10⁻¹⁶ Ω m² along c, 241 normal to the bc plane and 310 along b, with a harmonic mean of 99.9.", "Its free electrons move almost only along one direction. Such a metal often opens a gap by a Peierls distortion, which needs a larger cell or less symmetry than the relaxation allows."]}, "run_times": {"this_property": ["r²SCAN+rVV10 single point with band energies, 8 runs (18 atoms, 192 k-points, spin-polarised): from 80 s (bands at 44 k-points) to 7.8 min (bands at 320 k-points) on 16 vCPUs (Intel Xeon), summing to 39 min.", "BoltzTraP2, band interpolation and Boltzmann transport, 4 runs (18 atoms, 8 bands): from 3 s (134 irreducible k-points) to 6 s (917 irreducible k-points) on 4 vCPUs (AMD EPYC), summing to 16 s.", "Together these used 10 vCPU-hours."]}}